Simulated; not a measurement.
{"formula": "C10H12N2O3", "space_group": "P2_1", "property": "orbital make-up of the electronic states", "method": {"name": "r²SCAN+rVV10, with Löwdin's projections of the states", "program": "our DFT code", "known_error": "In our tests on 61 crystals, our DFT code and VASP agreed within 0.05 eV on a centre and 1 point on a share nine times in ten, but another choice of orbitals often changes a share by 10 to 60% of itself, and typically moves a centre by 0.1 eV, or by 0.3 for an early metal's d and 0.7 for a metal's p."}, "notes": ["Our DFT code projects the states on free atoms' orbitals, made orthogonal by Löwdin's method, and our own script averages over energy, so counts and shares are approximate.", "A shell's centre is the mean energy of the middle 80% of its filled states, over all its element's atoms, and its marks are the means around their 10% and 90% points. Its count includes its share of the bonds, so a formally empty shell has one too.", "Energies are from the valence-band top, and states are counted down to −12 eV. A shell may have gaps between its marks, so its centre is a mean and needn't be a level. Weight in a distant band can pull a mark far out, and the centre too.", "The shares of the highest filled and the lowest empty state are means over any states that are degenerate with them. Those within 0.3 eV can differ, since a flatter band nearby can outweigh that state.", "The rest of the states lies in shells that aren't named, such as most elements' outer s, or in no orbital, as between the atoms.", "The remaining notes are on the crystal's structure and ground state.", "In a crystal of molecules, the gap in r²SCAN+rVV10 was typically 35 to 45% narrower than by G₀W₀ in our tests."], "caution": "Some of these results are doubtful; see the notes after them.", "values": {"filled_shells": {"C 2p": {"electrons_per_atom": 2.7, "centre_eV": -4.49, "lower_mark_eV": -9.0, "upper_mark_eV": -0.6}, "H 1s": {"electrons_per_atom": 0.6, "centre_eV": -5.64, "lower_mark_eV": -9.8, "upper_mark_eV": -2.4}, "O 2p": {"electrons_per_atom": 4.8, "centre_eV": -3.27, "lower_mark_eV": -7.2, "upper_mark_eV": -0.8}, "N 2p": {"electrons_per_atom": 3.9, "centre_eV": -5.4, "lower_mark_eV": -10.5, "upper_mark_eV": -0.5}}, "shares_within_0.3_eV_of_the_valence_band_top_percent": {"C 2p": 68, "N 2p": 18, "O 2p": 10, "H 1s": 3, "the rest": 1}, "shares_within_0.3_eV_of_the_conduction_band_bottom_percent": {"C 2p": 67, "O 2p": 15, "N 2p": 6, "H 1s": 5, "the rest": 7}, "shares_of_the_highest_filled_state_percent": {"C 2p": 63, "N 2p": 20, "O 2p": 14, "H 1s": 2, "the rest": 1}, "shares_of_the_lowest_empty_state_percent": {"C 2p": 64, "O 2p": 17, "N 2p": 7, "H 1s": 5, "the rest": 7}}, "structure": {"cell": {"a": 6.11, "b": 6.008, "c": 14.292, "beta": 98.95}, "sites": [["C", "2a", 0.0109, 0, 0.4059], ["C", "2a", 0.0503, 0.9298, 0.7549], ["C", "2a", 0.0577, 0.8557, 0.6522], ["C", "2a", 0.0466, 0.9098, 0.1058], ["C", "2a", 0.0875, 0.7394, 0.8236], ["C", "2a", 0.0847, 0.0929, 0.1657], ["C", "2a", 0.1641, 0.3703, 0.9441], ["C", "2a", 0.2719, 0.7369, 0.6418], ["C", "2a", 0.2982, 0.6981, 0.8739], ["C", "2a", 0.3365, 0.515, 0.9338], ["H", "2a", 0.04, 1.003, 0.6065], ["H", "2a", 0.1112, 0.5073, 0.2441], ["H", "2a", 0.1761, 0.0586, 0.7727], ["H", "2a", 0.1918, 0.2277, 0.9908], ["H", "2a", 0.1812, 0.7972, 0.0977], ["H", "2a", 0.2493, 0.1238, 0.2044], ["H", "2a", 0.2715, 0.2098, 0.3886], ["H", "2a", 0.3268, 0.4074, 0.592], ["H", "2a", 0.3697, 0.7558, 0.442], ["H", "2a", 0.4332, 0.8103, 0.8655], ["H", "2a", 0.5011, 0.4849, 0.9726], ["H", "2a", 0.4811, 0.075, 0.5957], ["O", "2a", 0.101, 0.8269, 0.4383], ["O", "2a", 0.4595, 0.8162, 0.6592], ["O", "2a", 0.4761, 0.206, 0.5552], ["N", "2a", 0.1048, 0.1878, 0.3815], ["N", "2a", 0.2185, 0.5287, 0.6112]], "relaxed_in": "r²SCAN+rVV10", "starting_structure": "a measured one from the Crystallography Open Database"}, "ground_state": {"method": "r²SCAN+rVV10", "program": "our DFT code", "energy_above_hull_meV_per_atom": 133, "magnetic_order": "none"}, "notes_on_the_results": {"notes": ["What a shell has below the lowest energy that is counted, as in the 2s bands of N, O and F, is left out, so its count can be short. That limit may run through a band here, so the marks and centres of N 2p may depend on it.", "The remaining notes are on the crystal's structure and ground state.", "Its volume ends 7% smaller than in the measured structure from which it began. The calculation leaves out thermal and zero-point expansion."]}, "run_times": {"this_property": ["Our DFT code, r²SCAN+rVV10 single point with density of states (54 atoms, 48 k-points, 324-point k-mesh for the density of states): 3.5 min on 16 vCPUs (Intel Xeon)."]}}